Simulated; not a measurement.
{"formula": "C22H12Cl2", "space_group": "P2_1/c", "property": "relaxed structure and formation energy", "method": {"name": "r²SCAN+rVV10", "program": "dft", "known_error": "On molecular and organic crystals with hydrogen in our tests, none with a Hubbard U, it put 14 formation energies 0.1 eV per atom below their measured enthalpies, and made volumes 5% too small, on average. Its competing phases and elements may have used any of our builds. Put on one zero, their energies agreed within 0.13 meV per atom in nine of ten, but about one magnetic run in fifty ended in another state."}, "notes": ["The hull is built from a list of measured and predicted phases of these elements, in the same method. Most of those were relaxed by a learned potential and then loosely by DFT, which in a few left the potential's cell as it was.", "The formation energy leaves out zero-point energy, which matters with so much hydrogen.", "The cohesive energy is relative to free atoms, and not to free molecules.", "An organic compound can lie far above the hull and still keep, since its bonds change only over high barriers.", "The groups are judged by their atoms' distances, and leave out bonds to metals.", "A label such as C1 counts that element's sites, in the structure's order.", "The formation energy is relative to graphite, H₂ molecules and Cl₂ molecules.", "Our list of phases has no other structure of this formula, so none was compared."], "caution": "Some of these results are doubtful; see the notes after them.", "values": {"formation_energy_eV_per_atom": 0.014, "energy_above_hull_meV_per_atom": 174, "cohesive_energy_eV_per_atom": 5.55, "band_gap_eV": 0.66, "gap_is_direct": true, "least_direct_gap_eV": 0.66, "density_g_per_cm3": 1.58, "volume_Å3_per_atom": 10.13, "magnetic_order": "none", "covalent_groups_of_non_metals_per_formula_unit": {"C22H12Cl2": 1}, "dimensions_of_bonding": 0, "is_polar": false, "nearest_neighbours_Å": {"C–H": 1.08, "C–C": 1.36, "C–Cl": 1.73}, "neighbours": {"C1, C5, C7, C8, C10 and C11": "1 H at 1.08 to 1.09 Å and 2 C at 1.36 to 1.43 Å (C–C–C 121 to 122°)", "C2, C3, C6 and C9": "3 C at 1.38 to 1.46 Å", "C4": "2 C at 1.40 Å (123° apart) and 1 Cl at 1.73 Å", "H1, H2, H3, H4, H5 and H6": "1 C at 1.08 to 1.09 Å", "Cl": "1 C at 1.73 Å"}, "lowest_mixture_of_other_formulas": [{"formula": "C", "share_of_atoms": 0.542}, {"formula": "CH4", "space_group": "I-43m", "share_of_atoms": 0.347, "formation_energy_eV_per_atom": -0.258, "structure_is_from": "the Materials Project"}, {"formula": "HCl", "space_group": "Cmc2_1", "share_of_atoms": 0.111, "formation_energy_eV_per_atom": -0.632, "structure_is_from": "the Materials Project"}], "energy_above_that_mixture_meV_per_atom": 174}, "measured": ["Measured at 110 K: a = 8.681 Å, b = 4.997 Å, c = 17.538 Å and β = 97.34° (Hatcher et al., CrystEngComm, 2015; COD 7220432). The relaxed volume is 3.3% smaller. In the measured cell, the relaxed fractional coordinates put every atom but H within 0.07 Å of its measured place, and every H within 0.22 Å. A measured place of H is often rough, above all where it was found with X-rays, which hardly see H and put it too near the atom that it is bonded to.", "Measured: volume 10.48 Å³/atom (110 K, diffraction)."], "structure": {"cell": {"a": 8.613, "b": 4.978, "c": 17.168, "beta": 97.62}, "sites": [["C", "4e", -0.0003, 0.0893, 0.1146], ["C", "4e", 0.0026, 0.7056, 0.9418], ["C", "4e", 0.1332, 0.5599, 0.6387], ["C", "4e", 0.1354, 0.5488, 0.9658], ["C", "4e", 0.1358, 0.7327, 0.1961], ["C", "4e", 0.139, 0.1537, 0.5228], ["C", "4e", 0.2692, 0.5892, 0.2185], ["C", "4e", 0.273, 0.1922, 0.0476], ["C", "4e", 0.2742, 0.5059, 0.6043], ["C", "4e", 0.4083, 0.643, 0.1847], ["C", "4e", 0.4106, 0.6606, 0.6295], ["H", "4e", 0.0289, 0.6906, 0.2211], ["H", "4e", 0.1065, 0.5469, 0.3603], ["H", "4e", 0.2707, 0.0699, 0.7618], ["H", "4e", 0.3792, 0.2309, 0.022], ["H", "4e", 0.4837, 0.1195, 0.8966], ["H", "4e", 0.5125, 0.5256, 0.2036], ["Cl", "4e", 0.3026, 0.6043, 0.9219]], "relaxed_in": "r²SCAN+rVV10", "before_relaxation": {"source": "a measured one from the Crystallography Open Database", "space_group": "P2_1/c", "cell": {"a": 8.681, "b": 4.997, "c": 17.538, "beta": 97.34}, "sites": [["C", "4e", 0.0009, 0.0951, 0.1138], ["C", "4e", 0.0025, 0.703, 0.9425], ["C", "4e", 0.1333, 0.5534, 0.6374], ["C", "4e", 0.1341, 0.5476, 0.9663], ["C", "4e", 0.137, 0.742, 0.1952], ["C", "4e", 0.1386, 0.1525, 0.5228], ["C", "4e", 0.2681, 0.6017, 0.2169], ["C", "4e", 0.272, 0.1947, 0.0472], ["C", "4e", 0.2735, 0.5007, 0.604], ["C", "4e", 0.4076, 0.6529, 0.1837], ["C", "4e", 0.4085, 0.6543, 0.6289], ["H", "4e", 0.0462, 0.7052, 0.2183], ["H", "4e", 0.0907, 0.5596, 0.3635], ["H", "4e", 0.2679, 0.0336, 0.755], ["H", "4e", 0.3638, 0.2257, 0.0243], ["H", "4e", 0.4988, 0.1217, 0.8932], ["H", "4e", 0.499, 0.5529, 0.1998], ["Cl", "4e", 0.3004, 0.6019, 0.9227]]}}, "notes_on_the_results": {"notes": ["DFT reaches this structure both by itself and after a learned potential has taken the relaxation's first steps. No distortion of lower symmetry was looked for, except any that an order of spins or orbitals brings, so the crystal may be unstable against one.", "With a gap as narrow as this crystal's, r²SCAN+rVV10 can put the wrong valley lowest, as it does in Ge.", "The strongest bonds, judged by their lengths, form separate C₂₂H₁₂Cl₂ groups, and the shortest contact between those is H–H at 2.41 Å. Between atoms other than H it is C–C at 3.31 Å.", "No moments survive from a start with parallel spins.", "The band gap is direct, at a point near k = (0.5, 0.48, 0). Here k is in the reciprocal axes of the conventional cell.", "In our tests on crystals of molecules, so narrow a gap in r²SCAN+rVV10 was typically 25 to 40% narrower than HSE06's, which may itself be too narrow."]}, "run_times": {"relaxation_and_ground_state": ["The learned potential PET-MAD, first guess at the structure, which DFT may not use (72 atoms): 39 s on 4 vCPUs (AMD EPYC).", "r²SCAN+rVV10 single point, 2 runs (72 atoms, 12 k-points, spin-polarised): 11 to 14 s each on 16 vCPUs (AMD EPYC).", "r²SCAN+rVV10 relaxation, 5 runs (72 atoms): from 13 s (12 k-points, 6 steps) to 54 s (24 k-points, 12 steps) on 16 vCPUs (AMD EPYC), summing to 2.0 min.", "r²SCAN+rVV10 single point with band energies, 4 runs (72 atoms, 32 k-points): from 13 s (bands at 6 k-points) to 28 s (bands at 89 k-points) on 16 vCPUs (AMD EPYC), summing to 80 s.", "Together these used 62 vCPU-minutes."]}}